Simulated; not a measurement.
{"formula": "Ta3V3C", "space_group": "Fd-3m", "property": "Bader charges", "method": {"name": "r²SCAN, with Bader's analysis of the density", "program": "our DFT code", "known_error": "In our tests on over 100 crystals, our DFT code's and VASP's mean charges of an element differed by 0.01 e in the median, and by about 0.3 e at most, in perchlorates, where our DFT code's match a calculation with all the electrons."}, "notes": ["Sites are numbered by element in the order of the structure's list, and are given only where an element's atoms differ by 0.05 e or more.", "A Bader charge is not an oxidation state: in a salt it's usually smaller, and in an alloy it also counts how the atoms share the space.", "Our own script averages the atoms' charges, and gives any maximum of the density on a bond between two like atoms of a non-metal or metalloid to those atoms.", "Electrons between the atoms, as in an electride, count as an atom's unless the density has a maximum there.", "The values leave out spin–orbit coupling."], "structure": {"origin_choice": 2, "cell": {"a": 11.684}, "sites": [["Ta", "48f", 0.4356, 0.125, 0.125], ["V", "16c", 0, 0, 0], ["V", "32e", 0.2054, 0.2054, 0.2054], ["C", "16d", 0.5, 0.5, 0.5]], "relaxed_in": "r²SCAN", "starting_structure": "a calculated one from the Alexandria database"}, "values": {"mean_charges_e": {"Ta": 0.71, "V": -0.01, "C": -2.1}, "charges_of_unlike_sites_e": {"V1": -0.08, "V2": 0.03}, "mean_basin_volumes_Å3": {"Ta": 16.2, "V": 13.2, "C": 11.5}}, "ground_state": {"method": "r²SCAN", "program": "our DFT code", "energy_above_hull_meV_per_atom": 22, "magnetic_order": "none"}, "run_times": {"this_property": ["Our DFT code, r²SCAN single point with Bader charges (28 atoms, 6×6×6 k-mesh): 2.8 min on 4 vCPUs (AMD EPYC)."]}}